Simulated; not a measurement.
{"formula": "Al2O3", "space_group": "R-3c", "property": "a dopant's or impurity's charge states, levels and formation energy", "of": {"defect": "interstitial Ta"}, "series": ["Guests between the atoms in Al2O3 (R-3c)", "Ta between the atoms in different crystals"], "results": {"r²SCAN": {"method": {"name": "r²SCAN supercell at one k-point, searched from several starting structures in PBEsol, with more supplied afterwards, corrected for its size, and set against HSE06's band edges, with the energies of the states that are stable or nearly so from a larger supercell of 190 atoms", "program": "VASP 6.6.1 for the supercells and the alignment of the band edges, and our DFT code for the host's permittivities, gap in HSE06 and competing phases, with our own scripts for the search, the relaxations and the size correction", "known_error": "As it's run here, against 10 measured levels of interstitials (all in Si or Ge), this method was 0.08 eV off on average, or 7% of the gap (18% at worst), where guessing mid-gap is 27% off. Any that it didn't find in the gap (2) count as at its edge. That passed our mark. As it's run here, against 33 measured levels of 4d and 5d metals on a site (21 in Si or Ge), this method was 0.18 eV off on average, or 14% of the gap (35% at worst), and mostly too high, where guessing mid-gap is 26% off. Any that it didn't find in the gap (5) count as at its edge. That passed our mark. The tests of the method as it's run here weren't blind: the calculation, and our rules for which values count, were refined after results on those cases had been seen, though nothing was fitted to them. Formation energies were checked only for 8 interstitial 3d metals in Si, and were 0.43 eV (16%) from measured ones on average, and mostly too low.", "formation_energies": "They are VASP's, all lowered by 0.24 eV, which is our DFT code's difference from it on single points at a charge of +4, each with its own elements. That is because VASP's PAW files here are lighter. At a charge of 0 the shifted energy still lies about 0.12 eV below our DFT code's."}, "values": {"host_band_gap_in_HSE06_eV": 8.11, "stable_charges": [5, 4, 3, 1, 0, -2, -3], "transition_levels": [{"charges": "+5/+4", "above_valence_band_eV": 3.19, "below_conduction_band_eV": 4.92}, {"charges": "+4/+3", "above_valence_band_eV": 4.22, "below_conduction_band_eV": 3.89}, {"charges": "+3/+1", "above_valence_band_eV": 5.36, "below_conduction_band_eV": 2.75}, {"charges": "+1/0", "above_valence_band_eV": 7.04, "below_conduction_band_eV": 1.06}, {"charges": "0/-2", "above_valence_band_eV": 7.33, "below_conduction_band_eV": 0.77}, {"charges": "-2/-3", "above_valence_band_eV": 7.69, "below_conduction_band_eV": 0.42}], "formation_energy_with_fermi_level_at_valence_band_top_eV": {"+5": -11.34, "+4": -8.15, "+3": -3.93, "+2": 1.55, "+1": 6.8, "0": 13.84, "-1": 21.33, "-2": 28.51, "-3": 36.2}, "formation_energy_with_fermi_level_in_mid_gap_eV": 8.07, "growth_for_these_energies": {"favours_the_defect": "most", "chemical_potentials_from_elements_at_0_K_eV": {"Ta": 0.0}, "in_equilibrium_with": ["elemental Ta"]}, "unpaired_electrons": {"+5": 0, "+4": 1, "+3": 0, "+1": 2, "0": 1, "-2": 1, "-3": 0}, "capture_of_a_carrier": {"charge_before": 3, "captures": "hole", "zero_phonon_line_eV": 4.22, "relaxation_energy_eV": 1.87, "mean_phonon_energy_meV": null, "huang_rhys_factor": null, "classical_barrier_to_nonradiative_capture_eV": null, "emission_peak_if_radiative_eV": 2.35, "emission_width_at_300_K_eV": null}}, "bader_charges": {"method": "Bader's partition of r²SCAN's density in our DFT code, on VASP's structures and spins, in units of e. They are usually much smaller than formal charges.", "by_the_cell's_charge": {"+5": {"guest": 3.06, "nearest_neighbours": [{"element": "O", "count": 6, "mean_charge": -1.54, "in_the_perfect_crystal": -1.73}]}, "+4": {"guest": 2.59, "nearest_neighbours": [{"element": "O", "count": 6, "mean_charge": -1.59, "in_the_perfect_crystal": -1.73}]}, "+3": {"guest": 1.82, "nearest_neighbours": [{"element": "O", "count": 6, "mean_charge": -1.58, "in_the_perfect_crystal": -1.73}]}, "+1": {"guest": 0.69, "nearest_neighbours": [{"element": "Al", "count": 2, "mean_charge": 2.5, "in_the_perfect_crystal": 2.6}, {"element": "O", "count": 6, "mean_charge": -1.68, "in_the_perfect_crystal": -1.73}]}, "0": {"guest": 0.11, "nearest_neighbours": [{"element": "Al", "count": 2, "mean_charge": 2.51, "in_the_perfect_crystal": 2.6}, {"element": "O", "count": 6, "mean_charge": -1.7, "in_the_perfect_crystal": -1.73}]}, "−2": {"guest": -0.94, "nearest_neighbours": [{"element": "Al", "count": 4, "mean_charge": 2.4, "in_the_perfect_crystal": 2.6}, {"element": "O", "count": 5, "mean_charge": -1.69, "in_the_perfect_crystal": -1.73}]}, "−3": {"guest": -1.45, "nearest_neighbours": [{"element": "Al", "count": 5, "mean_charge": 2.41, "in_the_perfect_crystal": 2.6}, {"element": "O", "count": 5, "mean_charge": -1.7, "in_the_perfect_crystal": -1.73}]}}}, "second_code": {"method": "Our DFT code repeated the stable states in r²SCAN as single points on VASP's structures and spins, with its own PAW files and its own energies of the elements. It then searched each for a lower electronic state, with the spin free and the atoms held. The structures, the band edges, any change in a larger supercell and any hydrogen-like estimate are taken from the first calculation, so those aren't checked.", "levels_above_valence_band": {"(+5/+4)": {"VASP_eV": 3.19, "dft_eV": 3.28, "difference_as_percent_of_the_gap": 1.2}, "(+4/+3)": {"VASP_eV": 4.22, "dft_eV": 4.29, "difference_as_percent_of_the_gap": 0.8}, "(+3/+1)": {"VASP_eV": 5.36, "dft_eV": 5.38, "difference_as_percent_of_the_gap": 0.2}, "(+1/0)": {"VASP_eV": 7.04, "dft_eV": 7.07, "difference_as_percent_of_the_gap": 0.3}, "(0/−2)": {"VASP_eV": 7.33, "dft_eV": 7.3, "difference_as_percent_of_the_gap": -0.4}, "(−2/−3)": {"VASP_eV": 7.69, "dft_eV": 7.65, "difference_as_percent_of_the_gap": -0.5}}, "formation_energy_from_the_elements_in_mid_gap": {"VASP_eV": 8.31, "dft_eV": 8.07, "difference_as_percent": -2.9}, "search_by_charge": {"+5": "It found no state more than 0.05 eV lower.", "+4": "It found no state more than 0.05 eV lower.", "+3": "It found no state more than 0.05 eV lower.", "+1": "It found no state more than 0.05 eV lower.", "0": "It found no state more than 0.05 eV lower.", "−2": "It found no state more than 0.05 eV lower.", "−3": "It found no state more than 0.05 eV lower."}}, "g0w0": {"method": "Our DFT code ran G₀W₀ from r²SCAN, without spin–orbit coupling, on the host's own cell, with a k-mesh of 3×3×3, and on the defect's closed shells, with the supercell's 80 sites and one k-point. A closed shell's quasiparticle gives the level with the atoms held, and our own code corrects that for the cell's size, taking its charge as a point. VASP's energy of the relaxation that follows is added where an electron leaves, and subtracted where one arrives. A level that takes several electrons at once is the mean of its steps. These levels weren't converged in the cell's size or checked against measurements, and a d or f level can depend strongly on the functional from which G₀W₀ starts.", "host's_gap_eV": 9.68, "levels": {"(+5/+4)": {"r²SCAN's_level_as_percent_of_HSE06's_gap": 39, "G₀W₀'s_level_above_its_valence_band_eV": 3.75, "as_percent_of_its_gap": 39, "steps": [{"from_charge": 5, "to_charge": 4, "G₀W₀'s_level_with_the_atoms_held_eV": 4.81, "r²SCAN's_relaxation_energy_eV": 1.25, "change_in_a_larger_supercell_eV": 0.18}]}, "(+4/+3)": {"r²SCAN's_level_as_percent_of_HSE06's_gap": 52, "G₀W₀'s_level_above_its_valence_band_eV": 4.86, "as_percent_of_its_gap": 50, "steps": [{"from_charge": 3, "to_charge": 4, "G₀W₀'s_level_with_the_atoms_held_eV": 2.86, "r²SCAN's_relaxation_energy_eV": 1.87, "change_in_a_larger_supercell_eV": 0.12}]}, "(−2/−3)": {"r²SCAN's_level_as_percent_of_HSE06's_gap": 95, "G₀W₀'s_level_above_its_valence_band_eV": 8.4, "as_percent_of_its_gap": 87, "steps": [{"from_charge": -3, "to_charge": -2, "G₀W₀'s_level_with_the_atoms_held_eV": 6.84, "r²SCAN's_relaxation_energy_eV": 1.44, "change_in_a_larger_supercell_eV": 0.12}]}}}}, "HSE06": {"method": {"name": "HSE06 supercell at one k-point, with the atoms relaxed from where r²SCAN left them after a search in PBEsol, and also from where the other hybrid did, and from the structures that were supplied afterwards, and corrected for its size, with r²SCAN's changes of energy in a larger supercell of 190 atoms", "program": "Our DFT code, after the semilocal runs in VASP 6.6.1, with our own scripts for the search, the relaxations and the size correction", "known_error": "As it's run here, against 9 measured levels of interstitials (all in Si or Ge), this method was 0.13 eV off on average, or 12% of the gap (28% at worst), where guessing mid-gap is 26% off. Any that it didn't find in the gap (2) count as at its edge. That missed our pass mark, since it lacked over a fifth of the levels. It gave no value for 1 more. As it's run here, against 33 measured levels of 4d and 5d metals on a site (21 in Si or Ge), this method was 0.12 eV off on average, or 10% of the gap (32% at worst), and mostly too high, where guessing mid-gap is 26% off. Any that it didn't find in the gap (6) count as at its edge. That passed our mark. The tests of the method as it's run here weren't blind: the calculation, and our rules for which values count, were refined after results on those cases had been seen, though nothing was fitted to them."}, "values": {"host_band_gap_eV": 8.12, "stable_charges": [5, 4, 3, 1, 0, -2, -3], "further_charges_may_be_stable": true, "transition_levels": [{"charges": "+5/+4", "above_valence_band_eV": 3.13, "below_conduction_band_eV": 4.99}, {"charges": "+4/+3", "above_valence_band_eV": 4.29, "below_conduction_band_eV": 3.83}, {"charges": "+3/+1", "above_valence_band_eV": 5.26, "below_conduction_band_eV": 2.86}, {"charges": "+1/0", "above_valence_band_eV": 7.03, "below_conduction_band_eV": 1.09}, {"charges": "0/-2", "above_valence_band_eV": 7.14, "below_conduction_band_eV": 0.98}, {"charges": "-2/-3", "above_valence_band_eV": 7.51, "below_conduction_band_eV": 0.61}], "capture_of_a_carrier": {"charge_before": 3, "captures": "hole", "zero_phonon_line_eV": 4.29, "relaxation_energy_eV": 2.08, "mean_phonon_energy_meV": null, "huang_rhys_factor": null, "classical_barrier_to_nonradiative_capture_eV": null, "emission_peak_if_radiative_eV": 2.21, "emission_width_at_300_K_eV": null}}}, "DD-RSH-CAM": {"method": {"name": "DD-RSH-CAM supercell at one k-point, with the atoms relaxed from where r²SCAN left them after a search in PBEsol, and also from where the other hybrid did, and from the structures that were supplied afterwards, and corrected for its size, with r²SCAN's changes of energy in a larger supercell of 190 atoms", "program": "Our DFT code, after the semilocal runs in VASP 6.6.1, with our own scripts for the search, the relaxations and the size correction", "known_error": "As it's run here, against 9 measured levels of interstitials (all in Si or Ge), this method was 0.23 eV off on average, or 20% of the gap (54% at worst), and mostly too high, where guessing mid-gap is 26% off. Any that it didn't find in the gap (2) count as at its edge. That missed our pass mark, since it lacked over a fifth of the levels. It gave no value for 1 more. As it's run here, against 31 measured levels of 4d and 5d metals on a site (21 in Si or Ge), this method was 0.17 eV off on average, or 13% of the gap (32% at worst), and mostly too high, where guessing mid-gap is 25% off. Any that it didn't find in the gap (6) count as at its edge. That passed our mark. It gave no value for 2 more. The tests of the method as it's run here weren't blind: the calculation, and our rules for which values count, were refined after results on those cases had been seen, though nothing was fitted to them."}, "values": {"host_band_gap_eV": 9.99, "stable_charges": [5, 4, 3, 1, -2, -3], "further_charges_may_be_stable": true, "transition_levels": [{"charges": "+5/+4", "above_valence_band_eV": 4.25, "below_conduction_band_eV": 5.74}, {"charges": "+4/+3", "above_valence_band_eV": 5.76, "below_conduction_band_eV": 4.23}, {"charges": "+3/+1", "above_valence_band_eV": 6.61, "below_conduction_band_eV": 3.38}, {"charges": "+1/-2", "above_valence_band_eV": 8.46, "below_conduction_band_eV": 1.53}, {"charges": "-2/-3", "above_valence_band_eV": 8.94, "below_conduction_band_eV": 1.05}], "capture_of_a_carrier": {"charge_before": 5, "captures": "electron", "zero_phonon_line_eV": 5.74, "relaxation_energy_eV": 1.41, "mean_phonon_energy_meV": 99, "huang_rhys_factor": 14.3, "classical_barrier_to_nonradiative_capture_eV": 3.33, "emission_peak_if_radiative_eV": 4.33, "emission_width_at_300_K_eV": 0.9}}}}, "agreement": "The functionals r²SCAN, HSE06 and DD-RSH-CAM agree that this defect can turn positive (a donor level) or negative (an acceptor level), but not on its charges: in r²SCAN and HSE06 it is stable at a charge of +5, +4, +3, +1, 0, −2 and −3; in DD-RSH-CAM at +5, +4, +3, +1, −2 and −3. A level counts here however deep it is, and needn't dope the crystal. Further charges may be stable in HSE06 and DD-RSH-CAM. Of the levels that can be compared, (+4/+3) differs most: r²SCAN, HSE06 and DD-RSH-CAM put it 52%, 53% and 58% of the way up their gaps, and differ by 6% of the gap. These results aren't independent: they share the structures that were supplied, the hybrids otherwise start from r²SCAN's structures and spins, or from each other's, and try no other charge, and r²SCAN takes HSE06's band edges.", "formation_energy_from_the_elements_in_mid_gap": {"about": "The guest comes from its element at 0 K, and any atom that it replaces returns to its own, so no compound limits their chemical potentials. The Fermi level is in the middle of HSE06's gap, and each method has its own lowest charge there. The elements have r²SCAN's structures and magnetic orders in each method, but for weak moments and moves worth under 0.05 eV, and any change that r²SCAN found in a larger supercell is added in each, unless the notes on HSE06 say otherwise. Unless it's noted otherwise, the r²SCAN and rev-vdW-DF2 values are VASP's, shifted by our DFT code's difference from it on single points in r²SCAN. The HSE06 value comes from the same code and supercells as its levels, with no dispersion forces. The rev-vdW-DF2 value comes from single points in VASP on r²SCAN's structures and spins, at each charge within 0.5 eV of the lowest in r²SCAN. HSE06's and rev-vdW-DF2's formation energies haven't been checked against measurements. HSE06's value rests on elemental Ta, and a hybrid is poorly suited to a metal with partly filled d bands. The shift of VASP's values is 0.24 eV downwards.", "r²SCAN": {"program": "VASP, shifted towards our DFT code", "charge": 4, "energy_eV": 8.07}, "HSE06": {"program": "our DFT code", "charge": 4, "energy_eV": 8.12, "by_charge_with_fermi_level_at_valence_band_top_eV": {"+5": -11.25, "+4": -8.12, "+3": -3.83, "+1": 6.68, "0": 13.71, "−2": 27.98, "−3": 35.5}}, "rev-vdW-DF2": {"program": "VASP, shifted towards our DFT code", "charge": 4, "energy_eV": 8.62}, "agreement": {"on_the_sign": "they agree", "spread_eV": 0.55, "spread_as_percent_of_the_mean_size": 7}}, "explaining_quantities": {"about": "These are for the first supercell, and the charges that came out stable, except those whose energy is only an estimate. Each functional relaxes from the last one's structure, and stops once it's predicted to gain under 8 meV more (16 in r²SCAN, after its first step), so distances may be a few hundredths of an Å off its own minimum, or still the last one's. One k-point can split bonds that should be equal, by as much as 6% for a soft centre in a narrow gap, and so a splitting of that size doesn't show a real distortion. A guest's move off its site may be false too. Orbitals are Kohn–Sham ones at the supercell's one k-point, which misses the band edges, and count from that functional's own valence-band top with no correction for the cell's charge, so they aren't transition levels. The nearest atoms needn't all be bonded.", "host_band_edges_on_r²SCAN's_structure_with_the_mean_potentials_aligned": {"r²SCAN": {"valence_band_top_eV": 0.0, "conduction_band_bottom_eV": 7.15}, "HSE06": {"valence_band_top_eV": -0.88, "conduction_band_bottom_eV": 7.23}}, "host_static_permittivity_in_r²SCAN_principal_values": [9.4, 9.4, 11.4], "r²SCAN": {"moments_and_shares": "within VASP's atomic spheres", "by_charge": {"+5": {"nearest_atoms_Å": {"O": [1.85, 1.91, 1.96, 1.98, 2.03, 2.2]}, "largest_move_of_a_host_atom_Å": 2.82, "the_cell's_moment_μB": 0, "highest_filled_orbital": {"eV": -0.34, "percent_on_the_guest": 0}, "lowest_empty_orbital": {"eV": 4.07, "percent_on_the_guest": 81}}, "+4": {"nearest_atoms_Å": {"O": [1.87, 2.0, 2.05, 2.06, 2.08, 2.23]}, "largest_move_of_a_host_atom_Å": 2.82, "the_cell's_moment_μB": 1, "moment_on_the_guest_μB": 0.74, "highest_filled_orbital": {"eV": 3.84, "percent_on_the_guest": 81}, "lowest_empty_orbital": {"eV": 4.76, "percent_on_the_guest": 81}}, "+3": {"nearest_atoms_Å": {"O": [1.89, 1.9, 1.9, 2.3, 2.3, 2.3]}, "largest_move_of_a_host_atom_Å": 1.77, "the_cell's_moment_μB": 0, "highest_filled_orbital": {"eV": 3.59, "percent_on_the_guest": 55}, "lowest_empty_orbital": {"eV": 5.75, "percent_on_the_guest": 80}}, "+1": {"nearest_atoms_Å": {"O": [2.15, 2.15, 2.16, 2.16, 2.16, 2.16], "Al": [2.28, 2.28]}, "largest_move_of_a_host_atom_Å": 0.36, "the_cell's_moment_μB": 2, "moment_on_the_guest_μB": 1.3, "highest_filled_orbital": {"eV": 4.82, "percent_on_the_guest": 80}, "lowest_empty_orbital": {"eV": 6.87, "percent_on_the_guest": 82}}, "0": {"nearest_atoms_Å": {"O": [2.17, 2.18, 2.2, 2.22, 2.23, 2.24], "Al": [2.3, 2.31, 2.71]}, "largest_move_of_a_host_atom_Å": 0.41, "the_cell's_moment_μB": 1, "moment_on_the_guest_μB": 0.63, "highest_filled_orbital": {"eV": 5.51, "percent_on_the_guest": 64}, "lowest_empty_orbital": {"eV": 7.1, "percent_on_the_guest": 82}}, "-2": {"nearest_atoms_Å": {"O": [2.17, 2.18, 2.2, 2.22, 2.27], "Al": [2.31, 2.32, 2.51, 2.56]}, "largest_move_of_a_host_atom_Å": 1.47, "the_cell's_moment_μB": 1, "moment_on_the_guest_μB": 0.6, "highest_filled_orbital": {"eV": 5.34, "percent_on_the_guest": 62}, "lowest_empty_orbital": {"eV": 6.76, "percent_on_the_guest": 75}}, "-3": {"nearest_atoms_Å": {"O": [2.2, 2.21, 2.23, 2.23, 2.27], "Al": [2.34, 2.42, 2.49, 2.59, 2.65]}, "largest_move_of_a_host_atom_Å": 2.72, "the_cell's_moment_μB": 0, "highest_filled_orbital": {"eV": 4.99, "percent_on_the_guest": 63}, "lowest_empty_orbital": {"eV": 7.29, "percent_on_the_guest": 34}}}}, "HSE06": {"moments_and_shares": "Hirshfeld's and Voronoi's, in our DFT code", "by_charge": {"+5": {"nearest_atoms_Å": {"O": [1.85, 1.9, 1.95, 1.97, 2.02, 2.19]}, "largest_move_of_a_host_atom_Å": 2.82, "the_cell's_moment_μB": 0, "highest_filled_orbital": {"eV": -0.36, "percent_on_the_guest": 0}, "lowest_empty_orbital": {"eV": 5.47, "percent_on_the_guest": 60}}, "+4": {"nearest_atoms_Å": {"O": [1.86, 2.0, 2.04, 2.04, 2.07, 2.21]}, "largest_move_of_a_host_atom_Å": 2.82, "the_cell's_moment_μB": 1, "moment_on_the_guest_μB": 0.72, "highest_filled_orbital": {"eV": 4.07, "percent_on_the_guest": 63}, "lowest_empty_orbital": {"eV": 6.17, "percent_on_the_guest": 60}}, "+3": {"nearest_atoms_Å": {"O": [1.89, 1.89, 1.89, 2.28, 2.29, 2.29]}, "largest_move_of_a_host_atom_Å": 1.77, "the_cell's_moment_μB": 0, "highest_filled_orbital": {"eV": 3.9, "percent_on_the_guest": 38}, "lowest_empty_orbital": {"eV": 7.05, "percent_on_the_guest": 57}}, "+1": {"nearest_atoms_Å": {"O": [2.14, 2.14, 2.14, 2.14, 2.15, 2.15], "Al": [2.29, 2.3]}, "largest_move_of_a_host_atom_Å": 0.37, "the_cell's_moment_μB": 2, "moment_on_the_guest_μB": 1.29, "highest_filled_orbital": {"eV": 5.22, "percent_on_the_guest": 58}, "lowest_empty_orbital": {"eV": 8.19, "percent_on_the_guest": 52}}, "0": {"nearest_atoms_Å": {"O": [2.16, 2.16, 2.19, 2.2, 2.21, 2.22], "Al": [2.29, 2.31]}, "largest_move_of_a_host_atom_Å": 0.41, "the_cell's_moment_μB": 1, "moment_on_the_guest_μB": 0.64, "highest_filled_orbital": {"eV": 6.02, "percent_on_the_guest": 44}, "lowest_empty_orbital": {"eV": 8.37, "percent_on_the_guest": 50}}, "-2": {"nearest_atoms_Å": {"O": [2.17, 2.17, 2.19, 2.2, 2.25], "Al": [2.31, 2.33, 2.53, 2.58]}, "largest_move_of_a_host_atom_Å": 1.48, "the_cell's_moment_μB": 1, "moment_on_the_guest_μB": 0.62, "highest_filled_orbital": {"eV": 5.68, "percent_on_the_guest": 41}, "lowest_empty_orbital": {"eV": 7.91, "percent_on_the_guest": 45}}, "-3": {"nearest_atoms_Å": {"O": [2.2, 2.2, 2.22, 2.22, 2.25], "Al": [2.34, 2.43, 2.5, 2.59, 2.65]}, "largest_move_of_a_host_atom_Å": 2.73, "the_cell's_moment_μB": 0, "highest_filled_orbital": {"eV": 5.33, "percent_on_the_guest": 42}, "lowest_empty_orbital": {"eV": 8.35, "percent_on_the_guest": 18}}}}, "DD-RSH-CAM": {"moments_and_shares": "Hirshfeld's and Voronoi's, in our DFT code", "by_charge": {"+5": {"nearest_atoms_Å": {"O": [1.84, 1.88, 1.95, 1.97, 2.02, 2.17]}, "largest_move_of_a_host_atom_Å": 2.83, "the_cell's_moment_μB": 0, "highest_filled_orbital": {"eV": -0.38, "percent_on_the_guest": 0}, "lowest_empty_orbital": {"eV": 7.63, "percent_on_the_guest": 59}}, "+4": {"nearest_atoms_Å": {"O": [1.86, 2.0, 2.04, 2.04, 2.06, 2.2]}, "largest_move_of_a_host_atom_Å": 2.83, "the_cell's_moment_μB": 1, "moment_on_the_guest_μB": 0.74, "highest_filled_orbital": {"eV": 4.25, "percent_on_the_guest": 64}, "lowest_empty_orbital": {"eV": 8.32, "percent_on_the_guest": 59}}, "+3": {"nearest_atoms_Å": {"O": [1.89, 1.9, 1.9, 2.29, 2.29, 2.29]}, "largest_move_of_a_host_atom_Å": 1.79, "the_cell's_moment_μB": 0, "highest_filled_orbital": {"eV": 4.36, "percent_on_the_guest": 40}, "lowest_empty_orbital": {"eV": 9.19, "percent_on_the_guest": 58}}, "+1": {"nearest_atoms_Å": {"O": [2.14, 2.14, 2.14, 2.14, 2.14, 2.15], "Al": [2.3, 2.3]}, "largest_move_of_a_host_atom_Å": 0.38, "the_cell's_moment_μB": 2, "moment_on_the_guest_μB": 1.32, "highest_filled_orbital": {"eV": 5.65, "percent_on_the_guest": 59}, "lowest_empty_orbital": {"eV": 10.49, "percent_on_the_guest": 50}}, "-2": {"nearest_atoms_Å": {"O": [2.17, 2.18, 2.19, 2.2, 2.24], "Al": [2.32, 2.34, 2.53, 2.59]}, "largest_move_of_a_host_atom_Å": 1.5, "the_cell's_moment_μB": 1, "moment_on_the_guest_μB": 0.65, "highest_filled_orbital": {"eV": 6.27, "percent_on_the_guest": 41}, "lowest_empty_orbital": {"eV": 10.04, "percent_on_the_guest": 42}}, "-3": {"nearest_atoms_Å": {"O": [2.19, 2.2, 2.21, 2.22, 2.28], "Al": [2.31, 2.32, 2.49, 2.52]}, "largest_move_of_a_host_atom_Å": 1.45, "the_cell's_moment_μB": 0, "highest_filled_orbital": {"eV": 6.27, "percent_on_the_guest": 40}, "lowest_empty_orbital": {"eV": 10.75, "percent_on_the_guest": 12}}}}}, "structure": {"host": {"relaxed_in": "r²SCAN", "relaxed_by": "our DFT code", "cell": {"a": 4.759, "c": 12.996}, "sites": [["Al", "12c", 0, 0, 0.1481], ["O", "18e", 0.3064, 0, 0.25]], "starting_structure": "a measured one from the Crystallography Open Database"}, "defect_in_r²SCAN": {"supercell_vectors_Å": [[-4.759, -8.244, 0.0], [-9.519, 0.0, 0.0], [-4.759, -2.748, -8.664]], "the_16_nearest_atoms_from_the_guest_by_charge_Å": {"+5": [["O", 0.81, 1.46, 0.81], ["O", -1.73, -0.26, 0.77], ["O", -0.73, 1.15, -1.41], ["O", 0.78, -1.65, 0.77], ["O", 1.44, -0.19, -1.42], ["O", -0.76, -1.55, -1.36], ["Al", -0.03, 2.78, -0.59], ["Al", 0.0, -0.12, -2.87], ["Al", -0.04, -2.94, -0.31], ["Al", 2.5, -1.53, -0.6], ["Al", -2.54, -1.53, -0.61], ["O", -1.43, 2.58, 0.75], ["O", 3.04, -0.27, 0.75], ["Al", 2.44, 1.26, 1.67], ["Al", -2.44, 1.3, 1.66], ["O", -0.94, 1.24, 2.91]], "+4": [["O", 0.79, 1.52, 0.75], ["O", -1.84, -0.31, 0.74], ["O", 0.75, -1.74, 0.79], ["O", -0.8, 1.18, -1.48], ["O", 1.43, -0.19, -1.5], ["O", -0.8, -1.55, -1.39], ["Al", -0.08, 2.74, -0.64], ["Al", -0.05, -0.1, -2.84], ["Al", 2.43, -1.52, -0.65], ["Al", -0.08, -2.94, -0.34], ["Al", -2.57, -1.5, -0.62], ["O", -1.49, 2.58, 0.71], ["O", 2.98, -0.27, 0.71], ["Al", 2.39, 1.26, 1.62], ["Al", -2.48, 1.26, 1.59], ["O", 1.55, -0.04, 2.84]], "+3": [["O", 0.92, -1.57, -0.54], ["O", -1.82, -0.01, -0.54], ["O", 0.9, 1.58, -0.54], ["O", 1.63, -0.08, 1.61], ["O", -0.89, -1.37, 1.62], ["O", -0.75, 1.46, 1.62], ["Al", 0.0, 0.0, -2.45], ["Al", 0.0, 0.0, 2.53], ["Al", 2.5, -1.45, 0.3], ["Al", -2.51, -1.43, 0.3], ["Al", 0.01, 2.89, 0.3], ["Al", 0.01, -2.84, -1.45], ["Al", 2.45, 1.43, -1.45], ["Al", -2.46, 1.41, -1.45], ["O", -0.98, 1.41, -2.81], ["O", -0.73, -1.55, -2.81]], "+1": [["O", -1.0, -1.55, -1.1], ["O", -1.86, 0.1, 1.09], ["O", 0.86, -1.65, 1.09], ["O", -0.85, 1.65, -1.1], ["O", 1.01, 1.57, 1.09], ["O", 1.86, -0.09, -1.1], ["Al", 0.0, 0.01, 2.28], ["Al", -0.01, 0.0, -2.28], ["Al", -2.45, -1.44, 0.24], ["Al", 0.03, -2.85, -0.25], ["Al", -2.48, 1.41, -0.25], ["Al", -0.02, 2.85, 0.24], ["Al", 2.49, -1.4, 0.24], ["Al", 2.46, 1.45, -0.25], ["O", -1.44, -2.74, 1.09], ["O", -1.65, 2.63, 1.1]], "0": [["O", 1.06, 1.61, 0.99], ["O", -1.06, -1.63, -0.98], ["O", -0.68, 1.7, -1.22], ["O", 0.68, -1.72, 1.22], ["O", 1.76, 0.15, -1.35], ["O", -1.77, -0.17, 1.37], ["Al", 0.07, 0.16, -2.29], ["Al", -0.08, -0.17, 2.3], ["Al", -2.32, 1.36, -0.32], ["Al", 2.31, -1.37, 0.33], ["Al", 0.02, 2.86, 0.19], ["Al", 2.44, 1.48, -0.29], ["Al", -0.02, -2.88, -0.18], ["Al", -2.45, -1.5, 0.3], ["O", -1.61, 2.57, 1.07], ["O", 1.61, -2.59, -1.06]], "-2": [["O", -1.76, 0.36, 1.22], ["O", -0.74, 1.82, -0.95], ["O", 1.11, -1.23, 1.45], ["O", 1.97, 0.05, -1.01], ["O", 1.08, 1.63, 1.16], ["Al", 0.11, 0.18, 2.3], ["Al", 0.14, -0.14, -2.31], ["Al", 0.06, -2.42, -0.68], ["Al", -2.2, -1.26, 0.33], ["Al", 2.54, -1.24, 0.3], ["Al", -2.39, 1.56, -0.17], ["O", -0.41, -1.87, -2.29], ["Al", 0.07, 2.97, 0.3], ["Al", 2.56, 1.58, -0.18], ["O", -3.07, 0.11, -1.04], ["O", -1.47, -2.61, 1.3]], "-3": [["O", 0.57, -1.26, -1.71], ["O", 0.44, 1.59, -1.47], ["O", -1.3, 1.55, 0.93], ["O", -1.34, -1.18, 1.34], ["O", -1.88, 0.05, -1.26], ["Al", -0.43, 0.2, 2.29], ["Al", 1.92, -1.36, 0.58], ["Al", -0.28, 0.13, -2.47], ["Al", 2.14, 1.35, -0.51], ["Al", -0.13, -2.58, -0.59], ["Al", -0.26, 2.91, 0.08], ["Al", -2.67, -1.26, 0.13], ["Al", 1.88, 1.45, 2.03], ["Al", -2.74, 1.53, -0.41], ["O", 2.9, 0.09, -1.49], ["O", 1.36, 2.88, 0.86]]}}}, "notes": {"on all the methods": ["Charges from +5 to −3 were calculated, in a supercell of 80 atoms whose images lie 9.5 Å apart. There, at one mean-value k-point, away from Γ, VASP relaxed 148 defect structures with PBEsol, and then, with r²SCAN, the best at each charge that the defect held. A relaxation stops, often at its first step in the second functional, once it is predicted to gain under 4 meV more in the first or 8 meV in the second (16 after its first step), and that gain is counted. One that runs out of steps may have up to 50 meV left. The size correction (after Kumagai and Oba) uses a static permittivity of 9.4 to 11.4 by axis. Of the structures in PBEsol, 100 began from random places, at charges of +5, +4, +3, +2, +1, 0, −1, −2 and −3. Where PBEsol left other forms near the best there, the lowest few were relaxed in r²SCAN too. Last, eight in PBEsol began from the best structure of a nearby charge. That stage, with its finds carried to nearby charges, lowered the first supercell's own state by 3.84 eV at +5, 2.46 eV at +4, 1.17 eV at +3 and 0.14 eV at −3. Since the first supercell's size can decide between close structures, one more of them, at a charge of +5, was relaxed in r²SCAN in a larger one too. So was one that came of relaxing a winner's structure at a nearby charge in the first supercell, at a charge of +3. For the charge +5 such a structure lies 0.35 eV (4% of HSE06's gap) below the earlier choice there, and 0.16 eV above it in the first supercell. It takes that one's place in both cells. Unless it was supplied later, a structure that was replaced didn't go on to the hybrids, in which it could be the lower. After all that, one more structure was supplied, since other runs of ours suggested a lower state or a further stable charge. At −3 there was one from a separate search of ours for the same defect, in r²SCAN and HSE06, whose moves of the atoms were copied from a wider supercell. That one was relaxed in r²SCAN in the first supercell and, if it was sound there, in the larger one, which decides. That lowered r²SCAN's own state by 0.41 eV at −3. No such find was supplied at other charges, whose changes in the larger supercell stay as they were.", "But for what was supplied, only its likeliest places and some random ones were calculated, so a lower one may have been missed.", "A guest that takes a host atom's site, and leaves that atom between the others, can count as this defect too, but the search often misses such forms. The values aren't compared with those of the two as separate defects, which may cost less.", "At a charge of +5 and +4 it has in effect taken one Al's site in the first supercell, so the atom without a site is the host's.", "Only the nearest neighbours are listed, so longer bonds may be left out.", "Every value leaves out spin–orbit coupling, which in r²SCAN hardly changes the host's gap. It is strong in the 5d shell of Ta, so any level or spin that involves that shell is less sure.", "The host was relaxed with its symmetry kept. On a coarser k-mesh that both codes took, VASP's gap with the supercell's PAW files differs from our DFT code's in HSE06 by −0.025 eV (−0.3%), and in DD-RSH-CAM by −0.117 eV (−1.2%). The conduction-band bottom is set by our DFT code's gap, so depths below it from VASP's cells would change by as much against VASP's own.", "DD-RSH-CAM's share of exact exchange comes from the electronic permittivity in r²SCAN, and wasn't made self-consistent. Fitted to the screening in the random-phase approximation on r²SCAN's bands, its inverse range is 1.56 Å⁻¹.", "The search can still miss a lower structure. In 91 settled defects of a random sample, twelve further random starting structures at each charge that they held lowered the least energy at some Fermi level by over 0.1 eV in 11, in r²SCAN's first supercell. The median of those falls was 0.4 eV (17% of the gap), and the largest 1.9 eV. Counting unstable charges too, 27 of 424 states fell by over 0.1 eV. This record's values include no such further random structures.", "At a charge of −3, the stage with random starts replaced the search's earlier state, for a gain of under 0.5 eV. That earlier state didn't go on to any larger supercell or hybrid, where it could be the lower. ", "To scale any error here, 0.1 eV is 1.2% of this crystal's gap in HSE06. The tests and other runs of ours that the methods' notes cite mostly used earlier builds of the programs."], "on r²SCAN": ["Aligned by the mean electrostatic potential, HSE06's valence-band top lies 0.88 eV below r²SCAN's, and its conduction-band bottom 0.07 eV above r²SCAN's, whose gap is 7.15 eV with the supercell's settings. Unless it is said below, a deep level stays put while those edges move, so its depth changes by that edge's shift.", "With r²SCAN, VASP also relaxed the states that are stable or nearly so in a larger supercell, of 190 atoms whose images lie 12.7 Å apart, and corrected them likewise. That changed their energies by −0.42 eV at +5, −0.24 eV at +4, −0.11 eV at +3, −0.18 eV at +2, −0.21 eV at +1, −0.22 eV at 0, −0.24 eV at −1, −0.28 eV at −2 and −0.16 eV at −3. The results include those changes, while the structures and the relaxation that follows a capture are the first cell's. Any other charge takes the change of the nearest one that was repeated, or of that one's earlier structure where the larger cell chose another. Counting from the valence-band top, and with the structures that the larger cell chose, the first cell alone gave (+5/+4) at 3.01 eV; (+4/+3) at 4.10 eV; (+3/+1) at 5.41 eV; (+1/0) at 7.06 eV; (0/−2) at 7.36 eV; (−2/−3) at 7.57 eV. A still larger cell might move (+5/+4), (+4/+3), (−2/−3) and the formation energy by up to as much again, either way.", "The level (+3/+1) takes more than one electron at once (negative U), and there the charge +2 lies 0.12 eV higher. The level (0/−2) takes more than one electron at once (negative U), and there the charge −1 lies 0.16 eV higher.", "At a charge of +3, it has 6 O at 1.89 to 2.30 Å, and one Al atom has moved 1.8 Å away from it. At a charge of +4, with one unpaired electron and 88% of the atoms' spin on one Ta, it has 6 O at 1.87 to 2.23 Å, and one Al atom has moved 2.8 Å away from it. At a charge of +1, with two unpaired electrons and 86% of the atoms' spin on one Ta, it has 6 O at 2.16 Å and 2 Al at 2.28 Å. At a charge of +5, it has 6 O at 1.85 to 2.20 Å, and one Al atom has moved 2.8 Å away from it. At a charge of 0, with one unpaired electron and 86% of the atoms' spin on one Ta, it has 6 O at 2.17 to 2.24 Å and 2 Al at 2.30 Å.", "At a charge of +3 the defect can capture a hole from the valence-band top, which frees 4.22 eV. The atoms then rearrange, by 21.6 amu^½ Å in mass-weighted distance, and give 1.87 eV to phonons, so the emission peaks at 2.35 eV. Of that relaxation, 0.32 eV is the correction for the cell's size, mostly for the ions' polarisation beyond it. The motion and its forces are only those within the cell. An atom moves by 1.5 Å or more, even to the nearest copy of the final structure. Any error in HSE06's gap passes into these energies. So this capture's relaxation probably includes a step from one well to another, which one pair of parabolas doesn't describe, and no phonon energy, Huang–Rhys factor, barrier or width is given. This isn't the light of a transition within Ta's own d or f shells, which wasn't calculated. The hole is taken from its band's edge, though by this method it first traps itself in this crystal, by 0.80 eV, which would lower the zero-phonon line by as much. In our tests of an earlier version of this method in GaN, emission peaks were 0.15 to 0.9 eV too low, or 4 to 26% of its gap.", "Where Ta has a partly filled d or f shell, its levels are less sure, since r²SCAN misplaces such a shell. At a charge of +5 the correction for the cell's size is 6.5 eV. It takes the charge as a point, and hasn't been tested here at so high a charge, so what rests on that state is less sure than usual.", "With the Fermi level less than 2.27 eV above the valence-band top its energy is below zero, so it would form until it had pushed the Fermi level back.", "The size correction reaches 6.5 eV in the first supercell, so the energy at a charge of +5, +4 and +3 is less sure. Its structure at a charge of −2 and −3 isn't described here, and may differ by bonds that are broken or made. HSE06 often makes so wide a gap too narrow, by a few tenths of an eV or, in the widest, by over 2 eV, so levels may lie further from one edge or both than is given, and one just inside the true gap may be missed. The edges' error also passes into the formation energies of charged states, and of those with a shallow or localised carrier.", "The chemical potentials rest on energies at 0 K in r²SCAN, by our DFT code, of the elements, the host and any competing phases, each relaxed within its symmetry and searched for lower magnetic states in small cells. Those phases were picked from lists of known and predicted crystals by earlier calculations and learned potentials' estimates, so one may have been missed. Unmeasured cells that seem to be only the host with a little of the guest weren't counted."], "on HSE06": ["Our DFT code then relaxed the perfect cell and eleven of the defect's structures in HSE06, on the same lattice. The perfect cell's atoms hardly moved. The valence-band top and the gap of 8.12 eV are HSE06's by our DFT code for the crystal's own cell, whose atoms were relaxed likewise, but on a k-mesh and with its symmetry kept. That widened the gap by 0.01 eV.", "At each structure's end our DFT code searched for a lower electronic state, with the net spin free. The atoms were held in that search, so it can miss a state that is lower only once they have moved. For the states that count it found none more than 0.03 eV lower.", "At a charge of −3 the defect was also relaxed from the structure and spin that it has in DD-RSH-CAM, which gave a lower state than it had until then. Last, this hybrid relaxed the defect straight from each supplied structure. At −3 that gave the state that counts, whose gain on relaxing is from there.", "With r²SCAN, VASP also relaxed the states that are stable or nearly so in a larger supercell, of 190 atoms whose images lie 12.7 Å apart, and corrected them likewise. That changed their energies by −0.42 eV at +5, −0.24 eV at +4, −0.11 eV at +3, −0.18 eV at +2, −0.21 eV at +1, −0.22 eV at 0, −0.24 eV at −1, −0.28 eV at −2 and −0.16 eV at −3. HSE06 wasn't run in that cell, and its energies at those charges are given the same changes. A still larger cell might move a level by up to as much again, either way. Any other charge takes the change of the nearest one that was repeated, or of that one's earlier structure where the larger cell chose another.", "As the Fermi level rises through the gap, the defect's charge goes from +5 to +4, then +3, then +1, then 0, then −2, then −3. (+5/+4) lies 3.13 eV above the valence-band top and 4.99 eV below the conduction-band bottom. (+4/+3) lies 4.29 eV above the valence-band top and 3.83 eV below the conduction-band bottom. (+3/+1) lies 5.26 eV above the valence-band top and 2.86 eV below the conduction-band bottom. It takes more than one electron at once, but there the charge +2 lies 0.04 eV higher, so near that a negative U isn't shown. (+1/0) lies 7.03 eV above the valence-band top and 1.09 eV below the conduction-band bottom. (0/−2) lies 7.14 eV above the valence-band top and 0.98 eV below the conduction-band bottom. It takes more than one electron at once (negative U), and there the charge −1 lies 0.13 eV higher. (−2/−3) lies 7.51 eV above the valence-band top and 0.61 eV below the conduction-band bottom.", "Counting from the valence-band top, the study from r²SCAN's energies, in HSE06's gap of 8.11 eV on r²SCAN's structure, has (+5/+4) at 3.19 eV; (+4/+3) at 4.22 eV; (+3/+1) at 5.36 eV; (+1/0) at 7.04 eV; (0/−2) at 7.34 eV; (−2/−3) at 7.69 eV.", "At a charge of +3, it has 6 O at 1.89 to 2.29 Å, and one Al atom has moved 1.8 Å away from it. At a charge of +4, with one unpaired electron and 73% of the atoms' spin on one Ta, it has 6 O at 1.86 to 2.21 Å, and one Al atom has moved 2.8 Å away from it. At a charge of +5, it has 6 O at 1.85 to 2.19 Å, and one Al atom has moved 2.8 Å away from it. At a charge of +1, with two unpaired electrons and 65% of the atoms' spin on one Ta, it has 6 O at 2.14 Å and 2 Al at 2.30 Å. At a charge of 0, with one unpaired electron and 65% of the atoms' spin on one Ta, it has 6 O at 2.16 to 2.22 Å and 2 Al at 2.30 Å.", "The defect's own relaxation in HSE06 gained 0.02 eV at +5, 0.02 eV at +4, 0.02 eV at +3, 0.02 eV at +2, 0.03 eV at +1, 0.02 eV at 0, 0.02 eV at −1, 0.02 eV at −2 and 1.97 eV at −3.", "At a charge of +3 the defect can capture a hole from the valence-band top, which frees 4.29 eV. The atoms then rearrange, by 21.5 amu^½ Å in mass-weighted distance, and give 2.08 eV to phonons, so the emission peaks at 2.21 eV. Of that relaxation, 0.36 eV is the correction for the cell's size, mostly for the ions' polarisation beyond it. The motion and its forces are only those within the cell. An atom moves by 1.5 Å or more, even to the nearest copy of the final structure. Any error in HSE06's gap passes into these energies. So this capture's relaxation probably includes a step from one well to another, which one pair of parabolas doesn't describe, and no phonon energy, Huang–Rhys factor, barrier or width is given. This isn't the light of a transition within Ta's own d or f shells, which wasn't calculated. This hybrid's light, as it's calculated here, wasn't checked against measurement.", "Where Ta has a partly filled d or f shell, its levels are less sure, since its starting structures and spins come mostly from semilocal functionals, and a hybrid too can misplace such a shell. At a charge of +5 the correction for the cell's size is 5.4 eV. It takes the charge as a point, and hasn't been tested here at so high a charge, so what rests on that state is less sure than usual.", "HSE06 often makes so wide a gap too narrow, by a few tenths of an eV or, in the widest, by over 2 eV, so levels may lie further from one edge or both than is given, and one just inside the true gap may be missed."], "on DD-RSH-CAM": ["Our DFT code then relaxed the perfect cell and eleven of the defect's structures in DD-RSH-CAM, on the same lattice. The perfect cell's atoms hardly moved. The valence-band top and the gap of 9.99 eV are DD-RSH-CAM's by our DFT code for the crystal's own cell, whose atoms were relaxed likewise, but on a k-mesh and with its symmetry kept. That widened the gap by 0.01 eV. DD-RSH-CAM's share of exact exchange falls from 100% at short range to 32% at long range, which is the inverse of the crystal's electronic permittivity, and is half way between at 0.3 Å.", "At each structure's end our DFT code searched for a lower electronic state, with the net spin free. The atoms were held in that search, so it can miss a state that is lower only once they have moved. For the states that count it found none more than 0.03 eV lower.", "At a charge of −3 the defect was also relaxed from the structure and spin that it has in HSE06, which gave no clearly lower state that it holds tightly. Last, this hybrid relaxed the defect straight from each supplied structure. At −3 that gave no clearly lower state that is counted.", "With r²SCAN, VASP also relaxed the states that are stable or nearly so in a larger supercell, of 190 atoms whose images lie 12.7 Å apart, and corrected them likewise. That changed their energies by −0.42 eV at +5, −0.24 eV at +4, −0.11 eV at +3, −0.18 eV at +2, −0.21 eV at +1, −0.22 eV at 0, −0.24 eV at −1, −0.28 eV at −2 and −0.16 eV at −3. DD-RSH-CAM wasn't run in that cell, and its energies at those charges are given the same changes. A still larger cell might move a level by up to as much again, either way. Any other charge takes the change of the nearest one that was repeated, or of that one's earlier structure where the larger cell chose another. But the hybrid's state takes −0.24 eV at −3 instead, which is r²SCAN's change for another of its structures or spins.", "As the Fermi level rises through the gap, the defect's charge goes from +5 to +4, then +3, then +1, then −2, then −3. (+5/+4) lies 4.25 eV above the valence-band top and 5.74 eV below the conduction-band bottom. (+4/+3) lies 5.76 eV above the valence-band top and 4.23 eV below the conduction-band bottom. (+3/+1) lies 6.61 eV above the valence-band top and 3.38 eV below the conduction-band bottom. It takes more than one electron at once, but there the charge +2 lies 0.08 eV higher, so near that a negative U isn't shown. (+1/−2) lies 8.46 eV above the valence-band top and 1.53 eV below the conduction-band bottom. It takes more than one electron at once, but there the charge 0 lies 0.07 eV higher and −1 lies 0.09 eV higher, so near that a negative U isn't shown. (−2/−3) lies 8.94 eV above the valence-band top and 1.05 eV below the conduction-band bottom.", "Counting from the valence-band top, the study from r²SCAN's energies, in HSE06's gap of 8.1 eV, has (+5/+4) at 3.19 eV; (+4/+3) at 4.22 eV; (+3/+1) at 5.36 eV; (+1/0) at 7.04 eV; (0/−2) at 7.34 eV; (−2/−3) at 7.69 eV. That puts (+5/+4) 4.92 eV, (+4/+3) 3.89 eV, (+3/+1) 2.75 eV, (+1/0) 1.07 eV, (0/−2) 0.77 eV and (−2/−3) 0.42 eV below HSE06's conduction-band bottom.", "At a charge of +3, it has 6 O at 1.89 to 2.29 Å, and one Al atom has moved 1.8 Å away from it. At a charge of +4, with one unpaired electron and 74% of the atoms' spin on one Ta, it has 6 O at 1.86 to 2.20 Å, and one Al atom has moved 2.8 Å away from it. At a charge of +5, it has 6 O at 1.84 to 2.17 Å, and one Al atom has moved 2.8 Å away from it. At a charge of +1, with two unpaired electrons and 66% of the atoms' spin on one Ta, it has 6 O at 2.14 Å and 2 Al at 2.30 Å. At a charge of −2, with one unpaired electron and 65% of the atoms' spin on one Ta, it has 5 O at 2.17 to 2.24 Å and 4 Al at 2.32 to 2.59 Å, and one O atom has moved 1.5 Å away from it.", "The defect's own relaxation in DD-RSH-CAM gained 0.06 eV at +5, 0.05 eV at +4, 0.05 eV at +3, 0.03 eV at +2, 0.06 eV at +1, 0.04 eV at 0, 0.12 eV at −1, 0.11 eV at −2 and 0.22 eV at −3.", "At a charge of +5 the defect can capture an electron from the conduction-band bottom, which frees 5.74 eV. The atoms then move, by 1.4 amu^½ Å in mass-weighted distance, and give 1.41 eV to phonons, so the emission peaks at 4.33 eV. Of that relaxation, 0.60 eV is the correction for the cell's size, mostly for the ions' polarisation beyond it. The motion and its forces are only those within the cell. By the forces that set off that motion, the phonons' mean energy is 99 meV, and so the Huang–Rhys factor is 14. That makes the band 0.88 eV wide at half its height in the cold, and 0.90 eV at 300 K. The two states' parabolas cross 3.3 eV up, which is the classical barrier to capture without light. Any error in DD-RSH-CAM's gap passes into these energies. Stiff modes rule the phonons' mean energy, so the Huang–Rhys factor is a lower bound. This isn't the light of a transition within Ta's own d or f shells, which wasn't calculated. This hybrid's light, as it's calculated here, wasn't checked against measurement.", "Where Ta has a partly filled d or f shell, its levels are less sure, since its starting structures and spins come mostly from semilocal functionals, and a hybrid too can misplace such a shell. At a charge of +5 the correction for the cell's size is 5.4 eV. It takes the charge as a point, and hasn't been tested here at so high a charge, so what rests on that state is less sure than usual.", "In our tests on oxides of Zn, Cd or main-group metals, DD-RSH-CAM's gap was usually wider than the measured one, in nine of them by 0.7 eV on average. So this gap may be too wide, and levels may lie nearer one edge or both than is given."]}, "run_times": ["HSE06 single point, with a search for lower states, in our DFT code (80 atoms): 145 s on 8 vCPUs (AMD EPYC).", "HSE06 relaxation, with a search for lower states, in our DFT code, 3 runs (80 to 81 atoms): 60 to 430 s each on 8 vCPUs (AMD EPYC).", "HSE06 band edges of the host in our DFT code (10 atoms): 10 s on 16 vCPUs (AMD EPYC).", "HSE06 relaxation of the host's own cell in our DFT code (10 atoms): 27 s on 8 vCPUs (Intel Xeon).", "HSE06 band edges of the host in our DFT code (10 atoms): 23 s on 8 vCPUs (AMD EPYC).", "HSE06 relaxation, with a search for lower states, in our DFT code, 9 runs (81 atoms): 14 to 28 s each on one H200.", "DD-RSH-CAM single point, with a search for lower states, in our DFT code, 2 runs (80 to 81 atoms): 190 to 1,585 s each on 8 vCPUs (AMD EPYC).", "DD-RSH-CAM relaxation, with a search for lower states, in our DFT code, 3 runs (80 to 81 atoms): 142 to 1,504 s each on 8 vCPUs (AMD EPYC, Intel Xeon).", "DD-RSH-CAM band edges of the host in our DFT code (10 atoms): 16 s on 16 vCPUs (AMD EPYC).", "DD-RSH-CAM relaxation of the host's own cell in our DFT code (10 atoms): 128 s on 8 vCPUs (Intel Xeon).", "DD-RSH-CAM band edges of the host in our DFT code (10 atoms): 110 s on 8 vCPUs (Intel Xeon).", "DD-RSH-CAM relaxation, with a search for lower states, in our DFT code, 10 runs (80 to 81 atoms): 16 to 60 s each on one H200.", "HSE06 relaxation, with a search for lower states, in our DFT code, 2 runs (80 to 81 atoms): 20 to 24 s each on one H100.", "HSE06 single point, with a search for lower states, in our DFT code (81 atoms): 15 s on one H200.", "DD-RSH-CAM relaxation, with a search for lower states, in our DFT code (81 atoms): 48 s on one H100.", "HSE06 single point of a reference in our DFT code (1 atoms): 27 s on 8 vCPUs (AMD EPYC).", "r²SCAN single point, with a search for lower states, in our DFT code, 8 runs (80 to 81 atoms): 42 to 109 s each on 8 vCPUs (Intel Xeon).", "r²SCAN single point of a reference in our DFT code (1 atoms): 4 s on 8 vCPUs (AMD EPYC).", "G₀W₀ of the host in our DFT code (10 atoms): 29 s on 16 vCPUs (Intel Xeon).", "G₀W₀ of a doped supercell in our DFT code, 3 runs (81 atoms): 62 to 103 s each on 16 vCPUs (AMD EPYC, Intel Xeon)."]}